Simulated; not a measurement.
{"formula": "SrZnGa2Si", "space_group": "Imm2", "property": "Bader charges", "method": {"name": "r²SCAN, with Bader's analysis of the density", "program": "our DFT code", "known_error": "In our tests on over 100 crystals, our DFT code's and VASP's mean charges of an element differed by 0.01 e in the median, and by about 0.3 e at most, in perchlorates, where our DFT code's match a calculation with all the electrons."}, "notes": ["Sites are numbered by element in the order of the structure's list, and are given only where an element's atoms differ by 0.05 e or more.", "A Bader charge is not an oxidation state: in a salt it's usually smaller, and in an alloy it also counts how the atoms share the space.", "Our own script averages the atoms' charges, and gives any maximum of the density on a bond between two like atoms of a non-metal or metalloid to those atoms.", "Electrons between the atoms, as in an electride, count as an atom's unless the density has a maximum there."], "structure": {"cell": {"a": 4.35, "b": 4.433, "c": 10.374}, "sites": [["Sr", "2a", 0, 0, 0], ["Zn", "2b", 0, 0.5, 0.2496], ["Ga", "2a", 0, 0, 0.3808], ["Ga", "2b", 0, 0.5, 0.7476], ["Si", "2a", 0, 0, 0.6179]], "relaxed_in": "r²SCAN", "starting_structure": "a calculated one from the Alexandria database"}, "values": {"mean_charges_e": {"Sr": 1.38, "Zn": -0.07, "Ga": -0.28, "Si": -0.76}, "charges_of_unlike_sites_e": {"Ga1": -0.43, "Ga2": -0.12}, "mean_basin_volumes_Å3": {"Sr": 18.7, "Zn": 17.6, "Ga": 20.2, "Si": 23.4}}, "ground_state": {"method": "r²SCAN", "program": "our DFT code", "energy_above_hull_meV_per_atom": 29, "magnetic_order": "none"}, "run_times": {"this_property": ["Our DFT code, r²SCAN single point with Bader charges (5 atoms, 864 k-points): 33 s on 4 vCPUs (AMD EPYC)."]}}